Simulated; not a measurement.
{"formula": "CoHfF6", "space_group": "C2/m", "property": "effective masses", "method": {"name": "r²SCAN+U+rVV10 without spin–orbit coupling or phonons, as the bare bands' conductivity masses, averaged over each edge's carriers at 300 K", "program": "The DFT code and BoltzTraP2 26.3.1"}, "notes": ["A carrier's mass is the harmonic mean over directions.", "The distance to the next band is the least at one k-point, among the states within 0.1 eV of the edge.", "The moments are held in their order, which a real crystal may have lost at 300 K. Another order, even of nearly the same energy, can halve or double a heavy mass.", "Values are capped at 50 mₑ. A heavier mass is only rough, and the interpolation's noise can make it far too light.", "These masses can depend strongly on the U, and with the same U two codes differed by a quarter in one of our tests. Real carriers in such a crystal may hop as small polarons, which are left out.", "The remaining notes are on the crystal's structure and ground state.", "In our tests on five chlorides and bromides, the gap in r²SCAN with a U was up to 1.5 eV too narrow. We have tested no fluoride, whose gap may be several eV too narrow.", "r²SCAN+U+rVV10 can choose the wrong magnetic order, or give one to a crystal that really has none."], "caution": "Some of these results are doubtful; see the notes after them.", "values": {"electron_mass_mₑ": 24, "electron_masses_by_direction_mₑ": {"along a": 8.1, "along b": "over 50", "normal to the ab plane": "over 50"}, "electron_mass_within_layers_mₑ": 16, "electron_density_of_states_mass_mₑ": 23, "effective_density_of_conduction_states_at_300_K_per_cm3": 2.8e+21, "distance_to_the_next_conduction_band_of_its_spin_eV": 0.87, "hole_mass_mₑ": 37, "hole_masses_by_direction_mₑ": {"along a": 13, "along b": "over 50", "normal to the ab plane": "over 50"}, "hole_mass_within_layers_mₑ": 25, "hole_density_of_states_mass_mₑ": 27, "effective_density_of_valence_states_at_300_K_per_cm3": 3.5e+21, "distance_to_the_next_valence_band_of_its_spin_eV": 0.06}, "structure": {"cell": {"a": 5.103, "b": 8.205, "c": 5.103, "beta": 102.79}, "sites": [["Co", "2a", 0, 0, 0], ["Hf", "2d", 0, 0.5, 0.5], ["F", "4i", 0.254, 0, 0.7545], ["F", "8j", 0.2464, 0.3435, 0.7401]], "relaxed_in": "r²SCAN+U+rVV10 (U = 2.3 eV on Co)", "starting_structure": "a calculated one from the Alexandria database"}, "ground_state": {"method": "r²SCAN+U+rVV10", "program": "dft", "energy_above_hull_meV_per_atom": 100, "magnetic_order": "antiferromagnetic"}, "notes_on_the_results": {"notes": ["Electrons: 8.14 mₑ along a, 280 along b and 7300 normal to the ab plane, with a harmonic mean of 23.7. Within the layers the mass runs from 8.14 mₑ along a to 7300 normal to the ab plane, with a harmonic mean of 16.3, or 14.0 with the heavier counted as 50. Their density-of-states mass, with all bands and valleys, is 23.3 mₑ. At the edge's own wavevector, the next band of its spin lies 1.04 eV higher. Among the states within 0.1 eV of the edge, that vertical distance falls to about 0.87 eV.", "Holes: 12.7 mₑ along a, 530 along b and 14000 normal to the ab plane, with a harmonic mean of 37.1. Within the layers the mass runs from 12.7 mₑ along a to 14000 normal to the ab plane, with a harmonic mean of 25.3, or 20.2 with the heavier counted as 50. Their density-of-states mass, with all bands and valleys, is 26.7 mₑ. At the edge's own wavevector, the next band of its spin lies 0.15 eV lower. Among the states within 0.1 eV of the edge, that vertical distance falls to about 0.06 eV.", "The magnetic cell is twice as large as the crystal's primitive cell. That folds the bands, so the next band can be the same one, brought from another wavevector.", "The remaining notes are on the crystal's structure and ground state.", "Another structure of this formula, one built by analogy with a form of CoZrF₆, in space group R-3, lies 64 meV per atom below the crystal."], "on_the_method": {"known_error": "We have no test on magnets or on bands as narrow as its electrons' and holes', whose masses depend strongly on the functional and the U, and whose real carriers often hop as small polarons."}}, "run_times": {"this_property": ["r²SCAN+U+rVV10 single point with band energies, 5 runs (16 atoms, 189 k-points, spin-polarised): from 18 s (bands at 78 k-points) to 3.6 min (bands at 320 k-points) on 16 vCPUs, summing to 5.3 min.", "BoltzTraP2, band interpolation and Boltzmann transport (16 atoms, 6 bands, 137 irreducible k-points): 6 s on 4 vCPUs (AMD EPYC).", "Together these used 85 vCPU-minutes."]}}